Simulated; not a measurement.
{"formula": "Zn2Si2SbAs3", "space_group": "C2", "property": "shifts of the vibrations at Γ with pressure", "method": {"name": "harmonic modes at Γ, from force constants by perturbation theory in r²SCAN, in cells with 2% less and more volume, with the shape and atoms relaxed", "program": "The DFT code, with our own scripts for the modes and their slopes", "known_error": "In our tests on 14 insulators without moments, half of 62 measured slopes, all under 10 cm⁻¹ per GPa, were met within 0.4, and nine in ten within 1.1."}, "notes": ["A Grüneisen parameter is −d ln ν/d ln V, and a slope is that times the frequency over the bulk modulus, both at zero pressure and 0 K.", "In our tests, two codes' Grüneisen parameters differed by up to 0.15 for lines above 170 cm⁻¹, and mostly by up to 0.4 for those from 90 to 150, and none under 90 was compared. For a line near 90 cm⁻¹ that pressure softens fast, they were −5.9 and −4.4.", "Polar modes are taken at their transverse frequencies.", "The cell's angles change too, so the axes' changes needn't add up to the volume's.", "The values leave out spin–orbit coupling."], "caution": "The crystal's structure or ground state is in some doubt; see the notes after the results.", "values": {"highest_mode_slope_cm-1_per_GPa": 6.5, "highest_mode_gruneisen_parameter": 1.2, "least_gruneisen_parameter_of_modes_from_50_cm-1": -1.1, "modes": [{"frequency_cm-1": 74, "symmetry": "A", "allowed_in": "Raman and infrared", "gruneisen_parameter": -0.8, "slope_cm-1_per_GPa": -0.9, "kinetic_energy_and_motion": "Zn 47%, As 32%, Sb 18%"}, {"frequency_cm-1": 75, "symmetry": "B", "allowed_in": "Raman and infrared", "gruneisen_parameter": -1.1, "slope_cm-1_per_GPa": -1.1, "kinetic_energy_and_motion": "Zn 44%, As 31%, Sb 20%"}, {"frequency_cm-1": 104, "symmetry": "B", "allowed_in": "Raman and infrared", "gruneisen_parameter": 0.3, "slope_cm-1_per_GPa": 0.4, "kinetic_energy_and_motion": "Zn 36%, Sb 33%, As 21%"}, {"frequency_cm-1": 106, "symmetry": "A", "allowed_in": "Raman and infrared", "gruneisen_parameter": 0.2, "slope_cm-1_per_GPa": 0.3, "kinetic_energy_and_motion": "Zn 55%, As 26%"}, {"frequency_cm-1": 118, "symmetry": "B", "allowed_in": "Raman and infrared", "gruneisen_parameter": 0.0, "slope_cm-1_per_GPa": 0.0, "kinetic_energy_and_motion": "As 44%, Sb 24%, Zn 17%"}, {"frequency_cm-1": 127, "symmetry": "A", "allowed_in": "Raman and infrared", "gruneisen_parameter": 0.0, "slope_cm-1_per_GPa": 0.0, "kinetic_energy_and_motion": "As 66%, Zn 17%, Si 16%"}, {"frequency_cm-1": 183, "symmetry": "A", "allowed_in": "Raman and infrared", "gruneisen_parameter": 1.27, "slope_cm-1_per_GPa": 3.3, "kinetic_energy_and_motion": "As 42%, Sb 33%, Zn 24%"}, {"frequency_cm-1": 184, "symmetry": "B", "allowed_in": "Raman and infrared", "gruneisen_parameter": 1.22, "slope_cm-1_per_GPa": 3.2, "kinetic_energy_and_motion": "As 60%, Sb 30%"}, {"frequency_cm-1": 191, "symmetry": "B", "allowed_in": "Raman and infrared", "gruneisen_parameter": 1.96, "slope_cm-1_per_GPa": 5.3, "kinetic_energy_and_motion": "Zn 60%, As 31%; stretches Zn–As"}, {"frequency_cm-1": 199, "symmetry": "A", "allowed_in": "Raman and infrared", "gruneisen_parameter": 1.39, "slope_cm-1_per_GPa": 3.9, "kinetic_energy_and_motion": "Zn 49%, As 45%"}, {"frequency_cm-1": 207, "symmetry": "B", "allowed_in": "Raman and infrared", "gruneisen_parameter": 1.27, "slope_cm-1_per_GPa": 3.7, "kinetic_energy_and_motion": "As 71%, Sb 18%"}, {"frequency_cm-1": 218, "symmetry": "B", "allowed_in": "Raman and infrared", "gruneisen_parameter": 1.43, "slope_cm-1_per_GPa": 4.4, "kinetic_energy_and_motion": "As 48%, Zn 37%; stretches Zn–As"}, {"frequency_cm-1": 220, "symmetry": "A", "allowed_in": "Raman and infrared", "gruneisen_parameter": 1.98, "slope_cm-1_per_GPa": 6.2, "kinetic_energy_and_motion": "As 57%, Zn 42%; stretches Zn–As"}, {"frequency_cm-1": 228, "symmetry": "A", "allowed_in": "Raman and infrared", "gruneisen_parameter": 1.4, "slope_cm-1_per_GPa": 4.5, "kinetic_energy_and_motion": "As 54%, Zn 40%; stretches Zn–As"}, {"frequency_cm-1": 238, "symmetry": "B", "allowed_in": "Raman and infrared", "gruneisen_parameter": 1.66, "slope_cm-1_per_GPa": 5.6, "kinetic_energy_and_motion": "As 61%, Zn 38%; stretches Zn–As"}, {"frequency_cm-1": 358, "symmetry": "B", "allowed_in": "Raman and infrared", "gruneisen_parameter": 1.25, "slope_cm-1_per_GPa": 6.3, "kinetic_energy_and_motion": "Si 83%; stretches Si–As"}, {"frequency_cm-1": 359, "symmetry": "A", "allowed_in": "Raman and infrared", "gruneisen_parameter": 1.37, "slope_cm-1_per_GPa": 7.0, "kinetic_energy_and_motion": "Si 83%; stretches Si–As"}, {"frequency_cm-1": 363, "symmetry": "B", "allowed_in": "Raman and infrared", "gruneisen_parameter": 1.33, "slope_cm-1_per_GPa": 6.8, "kinetic_energy_and_motion": "Si 78%, As 21%; stretches Si–As"}, {"frequency_cm-1": 377, "symmetry": "A", "allowed_in": "Raman and infrared", "gruneisen_parameter": 1.08, "slope_cm-1_per_GPa": 5.8, "kinetic_energy_and_motion": "Si 88%; stretches Si–As"}, {"frequency_cm-1": 383, "symmetry": "B", "allowed_in": "Raman and infrared", "gruneisen_parameter": 1.18, "slope_cm-1_per_GPa": 6.4, "kinetic_energy_and_motion": "Si 80%, As 18%; stretches Si–As"}, {"frequency_cm-1": 383, "symmetry": "A", "allowed_in": "Raman and infrared", "gruneisen_parameter": 1.2, "slope_cm-1_per_GPa": 6.5, "kinetic_energy_and_motion": "Si 86%; stretches Si–As"}], "bulk_modulus_GPa": 71, "percent_change_of_axes_for_1_percent_of_volume": {"a": 0.33, "b": 0.33, "c": 0.34}}, "structure": {"cell": {"a": 12.498, "b": 5.71, "c": 5.738, "beta": 116.67}, "sites": [["Zn", "4c", 0.1306, 0, 0.8673], ["Si", "4c", 0.1291, 0.5255, 0.3906], ["Sb", "2a", 0, 0.2702, 0], ["As", "2b", 0, 0.755, 0.5], ["As", "4c", 0.2499, 0.2658, 0.7359]], "relaxed_in": "r²SCAN", "starting_structure": "a calculated one, made by putting other elements into a structure from the Materials Project or the Crystallography Open Database and relaxing it with the learned potential PET-OMat"}, "ground_state": {"method": "r²SCAN", "program": "dft", "energy_above_hull_meV_per_atom": 32, "magnetic_order": "none"}, "notes_on_the_results": {"notes": ["A separate calculation of its harmonic spectrum, by frozen waves, found no imaginary mode at its own wavevectors.", "The remaining notes are on the crystal's structure and ground state.", "Without spin–orbit coupling, a narrow gap in r²SCAN of a compound of Sb, Te, Hg or Tl can be too wide as well as too narrow."]}, "run_times": {"this_property": ["r²SCAN relaxation in a fixed cell, 7 runs (8 atoms, 200 k-points): from 6 s (1 step) to 17 s (4 steps) on 16 vCPUs (AMD EPYC), summing to 91 s.", "r²SCAN DFPT Γ-point phonons with their ground state, 3 runs (8 atoms, 128 k-points): 22 to 31 s each on 16 vCPUs (AMD EPYC), summing to 79 s.", "Together these used 45 vCPU-minutes."]}}